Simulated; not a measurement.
{"formula": "EuNpO4", "space_group": "R-3m", "property": "relaxed structure and formation energy", "method": {"name": "r²SCAN", "program": "dft", "known_error": "On compounds of Pa to Cm in our tests, with or without rVV10, it missed over 50 measured formation enthalpies by 0.07 to 0.08 eV per atom and 147 volumes by 2.2% on average."}, "notes": ["A learned potential took the relaxation's first steps, and DFT finished it. No distortion of lower symmetry was looked for, except any that an order of spins or orbitals brings, so the crystal may be unstable against one.", "The values with spin–orbit coupling rest on a further run, with no atom moved and the spins started along c. All the others leave it out. With Pa to Cm we haven't tested the coupling's effect on the formation energy against measurement, and it can differ much between functionals and between programs.", "The hull is built from a list of measured and predicted phases of these elements, in the same method. Most of those were relaxed by a learned potential and then loosely by DFT, which in a few left the potential's cell as it was.", "In our tests the cohesive energies of Th to Cm missed by up to 1 eV per atom.", "A label such as O1 counts that element's sites, in the structure's order.", "r²SCAN can make the volume of a compound of divalent Eu 5% too small. It also binds trivalent Eu too weakly, by about 0.6 eV for each Eu atom beyond its usual error, in our test against measurement.", "A partly filled 5f shell has several states in r²SCAN, and a calculation can end in one that is up to 0.1 eV per atom above the lowest, with another gap and another ranking of the magnetic orders.", "The moments on neptunium are the spins alone, without the orbital moment, which opposes the spin and is usually as large or larger. The real moments on neptunium, and their order, may be quite different, or they may vanish.", "Neptunium has no stable isotope, so this crystal is radioactive.", "r²SCAN can give a metal moments that are too large, or that the real one lacks, and can choose the wrong order."], "caution": "Some of these results are doubtful; see the notes after them.", "structure": {"cell": {"a": 3.895, "c": 17.942}, "sites": [["Eu", "3a", 0, 0, 0], ["Np", "3b", 0, 0, 0.5], ["O", "6c", 0, 0, 0.1334], ["O", "6c", 0, 0, 0.384]], "relaxed_in": "r²SCAN", "before_relaxation": {"source": "a calculated one, made by putting other elements into a structure from the Materials Project or the Crystallography Open Database and relaxing it with the learned potential PET-OMat", "space_group": "R-3m", "cell": {"a": 3.914, "c": 18.124}, "sites": [["Eu", "3a", 0, 0, 0], ["Np", "3b", 0, 0, 0.5], ["O", "6c", 0, 0, 0.1359], ["O", "6c", 0, 0, 0.3866]]}}, "values": {"formation_energy_eV_per_atom": -3.382, "energy_above_hull_meV_per_atom": 0, "cohesive_energy_eV_per_atom": 6.37, "band_gap_eV": 0.0, "states_at_fermi_level_per_eV_per_atom": 0.49, "unenhanced_sommerfeld_coefficient_mJ_per_K2_per_mol_of_atoms": 1.15, "density_g_per_cm3": 9.57, "volume_Å3_per_atom": 13.1, "magnetic_order": "ferromagnetic", "kind_of_order_is_decided_in_this_method": false, "net_moment_μB_per_formula_unit": 8.0, "formation_energy_with_spin_orbit_eV_per_atom": -3.415, "band_gap_with_spin_orbit_eV": 0.0, "states_at_fermi_level_with_spin_orbit_per_eV_per_atom": 0.55, "dimensions_of_bonding": 3, "is_polar": false, "nearest_neighbours_Å": {"Np–O": 2.08, "Eu–O": 2.39}, "neighbours": {"Eu": "8 O (2 at 2.39 and 6 at 2.43 Å) [EuO₈ cube]", "Np": "8 O (2 at 2.08 and 6 at 2.33 Å) [NpO₈ cube]", "O1": "3 Np at 2.33 Å and 1 Eu at 2.39 Å", "O2": "1 Np at 2.08 Å and 3 Eu at 2.43 Å"}, "shortest_distances_of_other_pairs_Å": {"Eu–Np": 3.74, "Eu–Eu": 3.9, "Np–Np": 3.9}, "lowest_mixture_of_other_formulas": [{"formula": "Eu3NpO7", "space_group": "P-1", "share_of_atoms": 0.611, "formation_energy_eV_per_atom": -3.322, "structure_is_by_analogy": true}, {"formula": "Np2O5", "space_group": "C2/c", "share_of_atoms": 0.389, "formation_energy_eV_per_atom": -3.315, "structure_is_from": "the Materials Project"}], "energy_above_that_mixture_meV_per_atom": -63}, "notes_on_the_results": {"notes": ["The states at the Fermi level are averaged over about 0.1 eV. Its bands overlap so little that this average may be what gives it most of them, so they and the Sommerfeld coefficient are only rough.", "Through its 8 O, Eu shares edges with 6 Eu and 6 Np. Through its 8 O, Np shares edges with 6 Eu and 6 Np.", "The formation energy is relative to distorted bcc Eu (antiferromagnetic in r²SCAN), α-Np and O₂ molecules.", "Another structure of this formula, one built by analogy with a form of TlNpO₄, in space group C2/c, lies 1 meV per atom below the crystal, which counts as a tie, and its volume is about 3% larger.", "The relaxed crystal is itself among the listed phases, one built by analogy with a form of SrPuO₄.", "Its Eu has a moment of about 6 μB, which marks it as trivalent, or nearly so. The real trivalent ion has no moment in its ground state, since its orbital moment, which is left out here, cancels its spin. r²SCAN also puts its one empty majority-spin 4f level at or just above the Fermi level, which closes any real gap or makes it far too narrow.", "The magnetic order is undecided, since an order that lay near or below parallel spins in rougher runs has no final run on this structure.", "A distortion to a lower symmetry strains the crystal by up to 0.9% and shifts atoms by up to 0.06 Å, which is averaged out in the structure that is given. Before that averaging, half of Np has 8 O at 2.08 to 2.38 Å, 1/4 has 8 O at 2.07 to 2.37 Å and 1/4 has 8 O at 2.09 to 2.36 Å; half of Eu has 8 O at 2.37 to 2.44 Å and half has 8 O at 2.39 to 2.44 Å.", "Any gap is under 0.05 eV, as the valence and conduction bands touch or nearly do. r²SCAN puts europium's filled 4f states too high, which often closes a gap, and then makes its magnetic order unreliable. In that functional the crystal's electrons nearly fill whole bands, so the real one may well be a semiconductor. r²SCAN puts the filled 5f levels of neptunium too high and the empty ones too low, which can close a gap, and then makes its magnetic order unreliable. Such salts are usually insulators, so the real crystal may well have a gap."]}, "run_times": {"relaxation_and_ground_state": ["r²SCAN single point, 15 runs (spin-polarised): from 15 s (6 atoms, 108 k-points) to 13 min (24 atoms, 108 k-points, light settings) on 4 vCPUs, summing to 48 min.", "r²SCAN single point, 11 runs (spin-polarised): from 22 s (6 atoms, 432 k-points, light settings) to 16 min (24 atoms, 320 k-points) on 16 vCPUs, summing to 48 min.", "r²SCAN single point, 7 runs (spin-polarised): from 39 s (6 atoms, 1,232 k-points) to 11 min (24 atoms, 320 k-points) on one H100 GPU, summing to 18 min.", "r²SCAN single point (24 atoms, 256 k-points, spin-polarised, light settings): 14 min on 32 vCPUs (AMD EPYC).", "r²SCAN relaxation, 2 runs (spin-polarised, 7 steps): 3.0 min (6 atoms, 500 k-points) and 7.6 min (12 atoms, 240 k-points) on 4 vCPUs.", "r²SCAN relaxation, 5 runs (spin-polarised): from 3.4 min (24 atoms, 120 k-points, 7 steps) to 28 min (24 atoms, 320 k-points, 9 steps) on 16 vCPUs (AMD EPYC), summing to 71 min.", "r²SCAN relaxation, 3 runs (24 atoms, spin-polarised): from 45 min (144 k-points, 11 steps) to 86 min (144 k-points, 15 steps) on 32 vCPUs (AMD EPYC), summing to 3.4 h.", "r²SCAN relaxation (24 atoms, 140 k-points, spin-polarised, 7 steps): 11 min on one H100 GPU.", "r²SCAN single point, with its SCF unconverged (24 atoms, 256 k-points, spin-polarised, light settings): 9.3 min on 16 vCPUs (AMD EPYC).", "r²SCAN relaxation, with its SCF unconverged, 2 runs (24 atoms, spin-polarised): 17 min (144 k-points, 5 steps) and 21 min (400 k-points) on 16 vCPUs (AMD EPYC).", "r²SCAN relaxation, with its SCF unconverged (24 atoms, 144 k-points, spin-polarised): 57 s on one H100 GPU.", "r²SCAN single point with band energies, 2 runs (6 atoms, 1,232 k-points, bands at 713 k-points, spin-polarised): 1.9 to 2.2 min each on 16 vCPUs (AMD EPYC).", "r²SCAN single point with band energies (6 atoms, 1,232 k-points, bands at 105 k-points, spin-polarised): 43 s on one H100 GPU.", "r²SCAN single point with band energies (6 atoms, 1,232 k-points, bands at 30 k-points, spin-polarised): 5.7 min on 4 vCPUs (AMD EPYC 9R45).", "r²SCAN single point with density of states (6 atoms, 256 k-points, 2,048-point k-mesh for the density of states, spin-polarised): 65 s on 16 vCPUs (Intel Xeon).", "r²SCAN+SOC single point with density of states (6 atoms, 256 k-points, 2,048-point k-mesh for the density of states): 64 s on one H100 GPU.", "Together these used 166 vCPU-hours and 32 min of an H100."]}}